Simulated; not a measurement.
{"formula": "Cr2Te3", "space_group": "P-31c", "property": "surface energy and work function", "of": {"face": "(0 0 0 1)", "termination": "half a plane of Cr, with 3 Te at 1.61 Å beneath it as cut"}, "method": {"name": "r²SCAN on a slab", "program": "dft", "known_error": "In our r²SCAN tests on four faces of Fe and Ni, work functions were 0.25 to 1.0 eV too low, and Fe's mean surface energy matched measurement; other magnets' are untested."}, "notes": ["The slab was started in the crystal's magnetic order, and no other was tried at the face.", "The surface stress is rough: in our test on one face of a metal, it went from 0.8 to 1.9 N/m with the mesh and the thickness.", "The moments are sizes, for each element's outermost atoms, however deep those lie. Each is within a sphere whose radius is about 0.4 of its atom's shortest bond, so a change in that bond at the face changes the value by that alone.", "The cut leaves half of one plane on each side, and a face that ends in a whole plane can have very different values.", "The cut breaks 7.3 Cr–Te (2.78 Å) bonds per nm², for the two new faces together.", "The slab is bare and stoichiometric. A learned potential (PET-OMat) chose its cut and starting positions, from which r²SCAN relaxed it. A reconstruction may have been missed, and no other thickness was tried.", "The values leave out spin–orbit coupling.", "The remaining notes are on the crystal's structure and ground state.", "r²SCAN can give a metal moments that are too large, or that the real one lacks, and can choose the wrong order.", "r²SCAN's large moments on Cr made several metals' volumes over 5% too large in our tests."], "caution": "The crystal's structure or ground state is in some doubt; see the notes after the results.", "structure": {"cell": {"a": 6.898, "c": 12.491}, "sites": [["Cr", "2b", 0, 0, 0], ["Cr", "2c", "1/3", "2/3", 0.25], ["Cr", "4f", "1/3", "2/3", -0.0086], ["Te", "12i", -0.0079, 0.3289, 0.6208]], "relaxed_in": "r²SCAN", "starting_structure": "a measured one from the Crystallography Open Database", "slab": {"atoms": 40, "thickness_A": 12.5, "surface_cell": {"a": 6.9, "b": 11.95, "gamma": 90.0}}}, "values": {"surface_energy_J_per_m2": 0.43, "work_function_eV": 4.68, "tensile_surface_stress_averaged_over_directions_N_per_m": 0.4, "outer_atoms_move_out_from_slab_middle_A": {"Cr": -0.32}, "moment_within_spheres_of_topmost_atoms_μB": {"Cr": 3.75}, "their_moment_within_spheres_in_the_crystal_μB": {"Cr": 3.36}}, "ground_state": {"method": "r²SCAN", "program": "dft", "energy_above_hull_meV_per_atom": 0, "magnetic_order": "ferromagnetic"}, "notes_on_the_results": {"notes": ["Another cut of this face gives 0.46 J/m², as the mean of its two sides.", "The remaining notes are on the crystal's structure and ground state.", "Its volume ends 6% larger than in the measured structure from which it began, which is beyond the usual error."]}, "run_times": {"this_property": ["The learned potential PET-OMat, first guess at the structure, which DFT may not use (20 atoms): 9 s on 4 vCPUs (AMD EPYC).", "The learned potential PET-OMat, screening and relaxations of candidate slabs, 3 runs (at most 96 atoms): from 54 s (1 face) to 4.1 min (12 faces) on 16 vCPUs (AMD EPYC), summing to 6.7 min.", "r²SCAN relaxation in a fixed cell (20 atoms, 36 k-points, spin-polarised, cell with vacuum, 4 steps): 45 s on 16 vCPUs (AMD EPYC).", "r²SCAN relaxation in a fixed cell (40 atoms, 24 k-points, spin-polarised, cell with vacuum, 5 steps): 10 s on one H100 GPU.", "r²SCAN single point, 2 runs (20 atoms, spin-polarised): 2.1 min (384 k-points) and 2.7 min (64 k-points, cell with vacuum) on 4 vCPUs.", "r²SCAN single point, 2 runs (40 atoms, spin-polarised): 4.0 min (240 k-points) and 4.3 min (40 k-points, cell with vacuum) on 16 vCPUs.", "r²SCAN relaxation in a fixed cell, 3 runs (spin-polarised, cell with vacuum, 6 steps): from 3.3 min (40 atoms, 18 k-points) to 6.7 min (80 atoms, 9 k-points) on 16 vCPUs (AMD EPYC), summing to 15 min.", "r²SCAN single point, 6 runs (spin-polarised): from 2.9 min (20 atoms, 416 k-points) to 5.4 min (80 atoms, 16 k-points, cell with vacuum) on 16 vCPUs, summing to 23 min.", "Together these used 15 vCPU-hours and 10 s of an H100.", "These runs were for 5 cuts of its faces together."]}}